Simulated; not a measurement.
{"title": "AsH₂* + H* → AsH* + H₂(g), at the two atoms of one dimer (Si–AsH₂ and Si–H) on otherwise H-covered Si(001)-2×1", "sort": "elimination from an adsorbed fragment", "process": "epitaxy on Si from the vapour, or its doping, pretreatment or contamination", "equation": "AsH₂* + H* → AsH* + H₂(g)", "surface": "H-covered Si(001)-2×1: rows of dimers, eight to a cell. Each dangling bond bears H, except at the reacting site. The site is the two atoms of one dimer (Si and Si), of which the first bears AsH₂ and the second H. In the equation, * marks a group on the surface.", "series": [{"series": "elimination from an adsorbed fragment, as the reaction changes (crystal: Si; face: (001)-2×1; cover of the other sites: H; site: the two atoms of one dimer)", "what_changes": "the reaction", "here": "AsH₂* + H* → AsH* + H₂(g), at the two atoms of one dimer (Si–AsH₂ and Si–H)"}, {"series": "elimination from an adsorbed fragment, as the crystal changes (reaction: AsH₂* + H* → AsH* + H₂(g); face: (001)-2×1; cover of the other sites: H; site: the two atoms of one dimer)", "what_changes": "the crystal", "here": "Si, at the two atoms of one dimer (Si–AsH₂ and Si–H)"}, {"series": "elimination from an adsorbed fragment, as the face changes (reaction: AsH₂* + H* → AsH* + H₂(g); crystal: Si; cover of the other sites: H)", "what_changes": "the face", "here": "(001)-2×1, at the two atoms of one dimer (Si–AsH₂ and Si–H)"}, {"series": "elimination from an adsorbed fragment, as the site changes (reaction: AsH₂* + H* → AsH* + H₂(g); crystal: Si; face: (001)-2×1; cover of the other sites: H)", "what_changes": "the site", "here": "at the two atoms of one dimer (Si–AsH₂ and Si–H)"}, {"series": "elimination from an adsorbed fragment, as the site's atoms change (reaction: AsH₂* + H* → AsH* + H₂(g); crystal: Si; face: (001)-2×1; cover of the other sites: H; site: the two atoms of one dimer)", "what_changes": "the site's atoms", "here": "at the two atoms of one dimer (Si–AsH₂ and Si–H)"}], "method": {"slab": "The slab has 7 atomic layers, and was built at the bulk's r²SCAN+rVV10 lattice constants. Its lowest two layers are held, as is the underside's ending of H. The top's reconstruction and cover were chosen, and weren't tested against others. For this record DFT relaxed all but the 64 held atoms of the slab's 162 (Si₁₁₂AsH₄₉), in a periodic cell of 15.37 by 15.37 Å at 90° (2.36 nm²) that is 25 Å high.", "dft": "Plane-wave PAW DFT in our DFT code, with a cutoff of 510 eV (around which the plane waves fade out), the single k-point (0.25, 0.25), Gaussian smearing of 0.02 eV and a dipole correction. Each gas is one molecule in a box, at the same cutoff. Structures were converged on r²SCAN+rVV10's own forces, to 0.03 eV/Å unless a doubt says otherwise, by our optimiser, in which a learned potential only chooses the next point. Each energy is then a single point with a search for lower electronic states, magnetic ones included. The values in HSE06-D3(BJ), rev-vdW-DF2 and RPBE are such single points on r²SCAN+rVV10's structures, and not those methods' own minima or saddles. RPBE has no dispersion term, so can put a state that dispersion binds, as it does a large adsorbed molecule, far too high.", "search": "Paths were searched with the potential PET-MAD (PET-MAD-S 1.6, learned from r²SCAN without spin), with D3(BJ) added. From 4 choices of reacting atoms it relaxed 97 poses with the bonds half made, tried to climb from 5 of them to saddles, and drove the bonds from 10 other starts, and found 13 paths, repeats included. The choices were of these sorts: the group's H leaves with the other site's H; the group's H leaves with the other site's H, and its As atom bonds to that site. 2 of the lowest paths were then tried in DFT. The record gives one that runs downhill from the gas if there is one, and otherwise the lowest, preferring those without side reactions. Each saddle has a negative curvature in DFT, and was followed down on both sides. A lower path, or another reaction altogether, may exist.", "clusters": "A value “on a cluster” is the slab's in HSE06-D3(BJ), plus the named method's less HSE06-D3(BJ)'s on H11AsSi4, which is cut from each structure around the reacting atoms, with H on its 8 cut bonds. A gas is its own cluster. Those runs are our DFT code's, all-electron and scalar-relativistic, with the functionals in x2c-TZVPPall with added diffuse functions, and with no counterpoise correction. CCSD(T) is on restricted Hartree–Fock orbitals, with a frozen core and frozen natural orbitals, in x2c-TZVPPall, and MP2 adds the step to x2c-QZVPPall with diffuse functions, without extrapolating. Whatever the cluster leaves out, such as most of a molecule's binding by dispersion, stays the hybrid's. As a test of the cut, the change from r²SCAN+rVV10 to HSE06-D3(BJ) in the barrier differs by 0.03 eV between cluster and slab, or 1% of that value.", "zero_point_terms": "They are harmonic, from the vibrations of 8 atoms at and around the reacting bonds, with all the others held. Each is for r²SCAN+rVV10's own states, and needn't suit a method whose value is between others.", "warnings": "The optimiser's points go through the program's interface for dynamics, which can warn of a trajectory's energy whenever the search jumps to an unrelated structure. A real change of electronic state at a given structure shows against its single point, and is then listed as a doubt."}, "known_errors": ["This sort of step hasn't been checked against measurements. Where 17 of our saddles' energies from the gas were set against experiments, mostly for small molecules on silicon and metals, r²SCAN+rVV10 was off by 0.38 eV on average (70% of their mean size), and too low in 16. On the same structures the error was 0.30 eV (55%) in rev-vdW-DF2, 0.28 eV (51%) in RPBE.", "In 94 random steps of this kind, a second search with two to four times the tries found a path more than 0.1 eV lower, or one with no barrier, in 6, where barriers averaged 1.0 eV. Six slower ones hadn't ended, and neither search can find a mechanism that wasn't among its routes.", "On our structures, mostly of non-metals, VASP's single points repeated 133 of r²SCAN+rVV10's barriers to 0.008 eV on average (1% of their mean size), and 159 reaction energies to 0.012 eV (1%). A finer k-mesh moved such values by under 0.01 eV on average (under 1%), and by 0.17 eV at most.", "Energies are electronic ones, extrapolated to no smearing, with no zero-point, thermal or entropy terms and no spin–orbit coupling. They hold for this slab and coverage, and the slab's size wasn't varied for this case."], "doubts": ["Some of these results are doubtful; see the notes after them."], "reacting_bonds": {"site_and_mechanism": "the group's H leaves with the other site's H, and its As atom bonds to that site", "bonds_to_form": ["H161–H159", "As160–Si12"], "bonds_to_break": ["As160–H161", "Si12–H159"]}, "outcome": "One saddle was found on the path.", "values": [{"quantity": "barrier", "definition": "The energy of the saddle less that of the surface before the step.", "eV": {"r²SCAN+rVV10": 2.49, "CCSD(T) on a cluster": 2.61, "HSE06-D3(BJ)": 2.51, "rev-vdW-DF2": 2.25, "RPBE": 2.28, "ωB97M-V on a cluster": 2.53}, "agreement": "The slab's 3 methods with dispersion span 0.26 eV, or 10% of r²SCAN+rVV10's value.", "zero_point_term_to_add_eV": {"r²SCAN+rVV10": -0.11}}, {"quantity": "reverse barrier", "definition": "The energy of the saddle less that of the path's end.", "eV": {"r²SCAN+rVV10": 1.62, "CCSD(T) on a cluster": 1.67, "HSE06-D3(BJ)": 1.6, "rev-vdW-DF2": 1.47, "RPBE": 1.44, "ωB97M-V on a cluster": 1.53}, "agreement": "The slab's 3 methods with dispersion span 0.15 eV, or 9% of r²SCAN+rVV10's value.", "zero_point_term_to_add_eV": {"r²SCAN+rVV10": -0.03}}, {"quantity": "reaction energy", "definition": "The energy of the products apart less that of the surface before the step. It's negative where the step releases energy. The surface after was relaxed from this path's end, and may not be in its lowest form.", "eV": {"r²SCAN+rVV10": 0.93, "CCSD(T) on a cluster": 1.02, "HSE06-D3(BJ)": 1.0, "rev-vdW-DF2": 0.85, "RPBE": 0.78, "ωB97M-V on a cluster": 1.08}, "agreement": "The slab's 3 methods with dispersion agree on the sign, and span 0.15 eV, or 16% of r²SCAN+rVV10's value. RPBE, without dispersion, has the same sign as r²SCAN+rVV10.", "zero_point_term_to_add_eV": {"r²SCAN+rVV10": -0.14}}, {"quantity": "reaction energy before anything leaves", "definition": "The energy of the path's end less that of the surface before the step.", "eV": {"r²SCAN+rVV10": 0.88, "CCSD(T) on a cluster": 0.94, "HSE06-D3(BJ)": 0.91, "rev-vdW-DF2": 0.79, "RPBE": 0.83, "ωB97M-V on a cluster": 1.0}, "agreement": "The slab's 3 methods with dispersion agree on the sign, and span 0.12 eV, or 14% of r²SCAN+rVV10's value. RPBE, without dispersion, has the same sign as r²SCAN+rVV10.", "zero_point_term_to_add_eV": {"r²SCAN+rVV10": -0.09}}, {"quantity": "desorption energy of what leaves", "definition": "The energy of the products apart less that of the path's end. It includes the surface's relaxation afterwards, and no barrier to it was searched for.", "eV": {"r²SCAN+rVV10": 0.05, "CCSD(T) on a cluster": 0.08, "HSE06-D3(BJ)": 0.09, "rev-vdW-DF2": 0.06, "RPBE": -0.06, "ωB97M-V on a cluster": 0.08}, "agreement": "The slab's 3 methods with dispersion agree on the sign, and span 0.04 eV. RPBE, without dispersion, has the opposite sign to r²SCAN+rVV10.", "zero_point_term_to_add_eV": {"r²SCAN+rVV10": -0.05}}], "rate_constants": {"about": "log₁₀ of rates in s⁻¹ over one saddle at one site, by harmonic transition-state theory. Each takes its method's energies, and r²SCAN+rVV10's quantum vibrations of the atoms that the zero-point terms cover, with those under 50 cm⁻¹ raised to that. The spread is that of the methods with dispersion. It isn't the whole error, since tunnelling, other paths, anharmonic motion and the other atoms' entropy are left out. None is given where a barrier is too low for the theory, or from a molecule that the method binds by under 3kT. They haven't been checked against measurements, and aren't rates of growth or etching.", "tables": [{"of": "From the surface before the step over the saddle.", "rates": [{"celsius": 400, "log10_per_second": {"r²SCAN+rVV10": -3.8, "CCSD(T) on a cluster": -4.7, "HSE06-D3(BJ)": -3.9, "rev-vdW-DF2": -2.0, "RPBE": -2.2, "ωB97M-V on a cluster": -4.1}, "spread_in_decades": 2.7}, {"celsius": 600, "log10_per_second": {"r²SCAN+rVV10": 0.5, "CCSD(T) on a cluster": -0.2, "HSE06-D3(BJ)": 0.4, "rev-vdW-DF2": 1.9, "RPBE": 1.8, "ωB97M-V on a cluster": 0.3}, "spread_in_decades": 2.1}, {"celsius": 800, "log10_per_second": {"r²SCAN+rVV10": 3.2, "CCSD(T) on a cluster": 2.7, "HSE06-D3(BJ)": 3.2, "rev-vdW-DF2": 4.3, "RPBE": 4.2, "ωB97M-V on a cluster": 3.0}, "spread_in_decades": 1.6}, {"celsius": 1000, "log10_per_second": {"r²SCAN+rVV10": 5.1, "CCSD(T) on a cluster": 4.6, "HSE06-D3(BJ)": 5.0, "rev-vdW-DF2": 6.0, "RPBE": 5.9, "ωB97M-V on a cluster": 4.9}, "spread_in_decades": 1.4}]}]}, "notes": ["Where two minima follow each other on the path, the saddle between them wasn't located. They can differ in conformation or in bonding.", "HSE06-D3(BJ)'s values, and those on a cluster that build on them, are less sure, since the program warned of the saddle (dispersion reference change)."], "states": {"about": "All of these are r²SCAN+rVV10's, unless a key names another method. An atom's number is its place in the cell, and a bonded neighbour is any atom within about 1.3 times the sum of the covalent radii, which at a saddle can be a mere contact. Energies count from the surface before the step, with any arriving gas far away. An imaginary wavenumber is from DFT's curvature along a direction that the optimiser's model gave, so its size is a lower limit. Stiff vibrations are the harmonic ones above 1300 cm⁻¹, of the atoms around the reacting bonds alone. Bader's charges are left out where their basins were doubtful, and on a slab with covalent bonds between like atoms, where their signs can mislead. Löwdin's are on another scale, and are too positive by the electrons that their orbitals miss, as their mean shows. A slab's gap and edges are those of the whole thin slab at its k-points, surface states and underside included, so they aren't the material's own. Those points omit Γ, so they can overstate even the slab's gap, and serve only to compare states. Where a molecule has no bound empty level, its LUMO is a state of its box. The dipole is the whole cell's, and is positive where its positive end is on top.", "in_order": [{"state": "the surface before the step", "is": "a minimum", "energy_eV": 0.0, "lengths_Å": {"H161–H159": 3.55, "As160–Si12": 4.06, "As160–H161": 1.52, "Si12–H159": 1.49}, "stiff_vibrations_per_cm": [2155, 2163, 2175], "bonded_neighbours_Å": {"Si12": "H159 1.49, Si24 2.36, Si28 2.36, Si11 2.41", "H159": "Si12 1.49", "As160": "H162 1.52, H161 1.52, Si11 2.38", "H161": "As160 1.52"}, "loewdin_charges_e": {"Si12": 0.15, "H159": -0.05, "As160": 0.02, "H161": 0.03, "mean of all atoms": 0.04}, "gap_eV": {"r²SCAN+rVV10": 1.97, "HSE06-D3(BJ)": 2.42}, "band_edges_from_the_vacuum_eV": {"r²SCAN+rVV10": {"highest_filled": -5.35, "lowest_empty": -3.38}, "HSE06-D3(BJ)": {"highest_filled": -5.61, "lowest_empty": -3.18}}, "dipole_e_Å": 0.23}, {"state": "the path's start", "is": "a minimum", "energy_eV": 0.0, "lengths_Å": {"H161–H159": 3.85, "As160–Si12": 3.92, "As160–H161": 1.52, "Si12–H159": 1.49}}, {"state": "intermediate 1", "is": "a minimum", "energy_eV": 0.0, "lengths_Å": {"H161–H159": 3.4, "As160–Si12": 4.05, "As160–H161": 1.52, "Si12–H159": 1.49}}, {"state": "the saddle", "is": "a saddle", "energy_eV": 2.49, "lengths_Å": {"H161–H159": 0.75, "As160–Si12": 4.09, "As160–H161": 3.26, "Si12–H159": 2.59}, "angles_deg": {"As160–H161–H159": 170, "Si12–H159–H161": 81, "H161–As160–Si12": 39, "H159–Si12–As160": 70}, "imaginary_wavenumber_per_cm": 184, "stiff_vibrations_per_cm": [2122, 4188], "bonded_neighbours_Å": {"Si12": "Si28 2.32, Si24 2.32, Si11 2.45", "H159": "H161 0.75", "As160": "H162 1.53, Si11 2.25", "H161": "H159 0.75"}, "loewdin_charges_e": {"Si12": 0.23, "H159": 0.04, "As160": -0.32, "H161": 0.07, "mean of all atoms": 0.04}, "gap_eV": {"r²SCAN+rVV10": 0.25, "HSE06-D3(BJ)": 0.59}, "dipole_e_Å": -0.15}, {"state": "intermediate 2", "is": "a minimum", "energy_eV": 0.88, "lengths_Å": {"H161–H159": 0.74, "As160–Si12": 2.41, "As160–H161": 3.66, "Si12–H159": 3.93}}, {"state": "the path's end", "is": "a minimum", "energy_eV": 0.88, "lengths_Å": {"H161–H159": 0.74, "As160–Si12": 2.4, "As160–H161": 3.69, "Si12–H159": 3.97}, "stiff_vibrations_per_cm": [2128, 4385], "bonded_neighbours_Å": {"Si12": "Si24 2.33, Si28 2.34, Si11 2.35, As160 2.40", "H159": "H161 0.74", "As160": "H162 1.53, Si12 2.40, Si11 2.41", "H161": "H159 0.74"}, "loewdin_charges_e": {"Si12": 0.07, "H159": 0.03, "As160": -0.02, "H161": 0.03, "mean of all atoms": 0.04}, "gap_eV": {"r²SCAN+rVV10": 1.78, "HSE06-D3(BJ)": 2.2}, "dipole_e_Å": 0.21}, {"state": "the surface after the step", "is": "a minimum", "lengths_Å": {"As160–Si12": 2.41}, "stiff_vibrations_per_cm": [2130], "bonded_neighbours_Å": {"Si12": "Si24 2.33, Si28 2.34, Si11 2.36, As160 2.41", "As160": "H162 1.53, Si12 2.41, Si11 2.41"}, "loewdin_charges_e": {"Si12": 0.07, "As160": -0.01, "mean of all atoms": 0.04}, "gap_eV": {"r²SCAN+rVV10": 1.78, "HSE06-D3(BJ)": 2.2}, "band_edges_from_the_vacuum_eV": {"r²SCAN+rVV10": {"highest_filled": -5.19, "lowest_empty": -3.4}, "HSE06-D3(BJ)": {"highest_filled": -5.39, "lowest_empty": -3.2}}, "dipole_e_Å": 0.21}, {"state": "the leaving gas", "is": "a molecule of H₂", "lengths_Å": {"H161–H159": 0.74}, "stiff_vibrations_per_cm": [4431], "bonded_neighbours_Å": {"H159": "H161 0.74", "H161": "H159 0.74"}, "loewdin_charges_e": {"H159": 0.04, "H161": 0.04, "mean of all atoms": 0.04}, "homo_lumo_gap_eV": {"r²SCAN+rVV10": 10.91, "HSE06-D3(BJ)": 11.49}}]}, "structures": {"about": "Positions in Å of the reacting groups and the atoms that hold them, with the vacuum along +z. The slab is periodic in its plane, so two bonded atoms may be printed a cell apart. The minima and saddles are r²SCAN+rVV10's.", "the path's start": "Si11 8.40 7.69 14.99; Si12 10.81 7.69 14.98; Si24 11.42 5.76 13.77; Si28 11.42 9.61 13.77; H159 11.33 7.68 16.38; As160 7.59 7.53 17.23; H161 7.89 9.00 17.51; H162 6.18 7.87 16.79", "the saddle": "Si11 8.14 7.68 15.10; Si12 10.53 7.69 14.56; Si24 11.46 5.73 13.75; Si28 11.47 9.65 13.76; H159 11.44 7.67 16.98; As160 7.44 7.44 17.23; H161 10.70 7.58 17.13; H162 7.65 8.93 17.47", "the path's end": "Si11 8.43 7.69 14.85; Si12 10.79 7.69 14.85; Si24 11.42 5.72 13.77; Si28 11.43 9.66 13.77; H159 13.66 5.83 16.85; As160 9.62 7.59 16.94; H161 12.93 5.99 16.92; H162 9.62 9.11 17.05"}, "notes_on_the_results": {"doubts": ["The single point of the saddle has a force of 0.12 eV/Å, where the run that made its structure had 0.01."]}, "run_times": ["relaxations with the learned potential PET-MAD and D3(BJ) (162 atoms): 47 s on 8 vCPUs (AMD EPYC).", "search for the step's paths with the learned potential PET-MAD and D3(BJ) (162 atoms): 3,498 s on 16 vCPUs (AMD EPYC).", "r²SCAN+rVV10 relaxation in our DFT code, with the learned potential PET-MAD choosing the steps, 2 runs (160 to 162 atoms): 53 to 114 s each on 16 vCPUs (AMD EPYC).", "r²SCAN+rVV10 single point in our DFT code, with a search for lower electronic states, 8 runs (160 to 162 atoms): 99 to 481 s each on 16 vCPUs (AMD EPYC, Intel Xeon).", "r²SCAN+rVV10 search for saddles and their ends in our DFT code, with the learned potential PET-MAD choosing the steps (162 atoms): 6,586 s on 16 vCPUs (AMD EPYC).", "r²SCAN+rVV10 relaxation of a molecule in our DFT code, with the learned potential PET-MAD choosing the steps (2 atoms): 17 s on 8 vCPUs (AMD EPYC).", "r²SCAN+rVV10 single point of a molecule in our DFT code, with a search for lower electronic states (2 atoms): 24 s on 8 vCPUs (AMD EPYC).", "rev-vdW-DF2 single point of a molecule in our DFT code, with a search for lower electronic states (2 atoms): 8 s on 8 vCPUs (AMD EPYC).", "RPBE single point of a molecule in our DFT code, with a search for lower electronic states (2 atoms): 11 s on 8 vCPUs (AMD EPYC).", "HSE06-D3(BJ) single point of a molecule in our DFT code, with a search for lower electronic states (2 atoms): 16 s on 8 vCPUs (Intel Xeon).", "rev-vdW-DF2 single point in our DFT code, with a search for lower electronic states (162 atoms): 65 s on 16 vCPUs (AMD EPYC).", "RPBE single point in our DFT code, with a search for lower electronic states (162 atoms): 50 s on 16 vCPUs (AMD EPYC).", "HSE06-D3(BJ) single point in our DFT code, with a search for lower electronic states (162 atoms): 19 s on one H200.", "rev-vdW-DF2 single points on 3 structures in our DFT code, with a search for lower electronic states (162 atoms): 566 s on 16 vCPUs (AMD EPYC).", "RPBE single points on 3 structures in our DFT code, with a search for lower electronic states (162 atoms): 507 s on 16 vCPUs (AMD EPYC).", "HSE06-D3(BJ) single points on 3 structures in our DFT code, with a search for lower electronic states (162 atoms): 57 s on one H200.", "r²SCAN+rVV10 force constants by finite differences in our DFT code, 4 runs (160 to 162 atoms): 457 to 688 s each on 16 vCPUs (AMD EPYC).", "r²SCAN+rVV10 force constants by finite differences in our DFT code (2 atoms): 44 s on 8 vCPUs (Intel Xeon).", "single points of a molecule or a capped cluster in HSE06-D3(BJ), ωB97M-V, r²SCAN+rVV10, in a triple-zeta basis, in our DFT code, 5 runs (2 to 16 atoms): 4 to 33 s each on 8 vCPUs (AMD EPYC, Intel Xeon).", "CCSD(T) of a molecule or a capped cluster in a triple-zeta basis, with MP2 in a quadruple-zeta one, in our DFT code, 4 runs (14 to 16 atoms): 49 to 67 s each on 16 vCPUs (AMD EPYC, Intel Xeon).", "CCSD(T) of a molecule or a capped cluster in a triple-zeta basis, with MP2 in a quadruple-zeta one, in our DFT code (2 atoms): 4 s on 8 vCPUs (AMD EPYC)."]}